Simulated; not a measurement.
{"formula": "CsInCl3", "space_group": "I4/m", "property": "cell", "units": {"volume": "Å³ per atom", "a": "Å", "c": "Å"}, "notes": ["A calculated cell leaves out zero-point and thermal expansion, unless its method names them.", "The starting structure is a calculated one from the Open Quantum Materials Database, with 50 atoms in the primitive cell.", "A method without structure_from relaxed the crystal itself. Its time sums all of its runs on this crystal, with any search of magnetic orders. A method with structure_from starts from that ground state, whose runs its time leaves out, and so does one with relaxed_again_from, which then relaxes the crystal by its own method. Runs on elements and free atoms, which many crystals share, are mostly left out too. Machines differ, so like runs' times can differ severalfold. K-points are counted before symmetry."], "calculated": {"the local density approximation": [{"method": "LDA", "program": "our DFT code", "values": {"volume": 29.03, "a": 16.452, "c": 10.726}, "vCPU_hours": 0.99, "longest_run": "Our DFT code, LDA single point (50 atoms, 3×3×3 k-mesh, spin-polarised): 60 s on 16 vCPUs (AMD EPYC)"}], "GGAs": [{"method": "AM05", "program": "VASP 6.6.1", "caution": "Some of these results are doubtful; see the notes after them.", "values": {"volume": 33.64, "a": 17.385, "c": 11.131}, "notes_on_the_results": {"notes": ["Its relaxation moved far from the starting structure, so its bonding may differ from the real crystal's."]}}, {"method": "BLYP", "program": "our DFT code", "values": {"volume": 37.21, "a": 8.018, "c": 11.576}, "vCPU_hours": 0.85, "longest_run": "Our DFT code, BLYP relaxation (50 atoms, 2×2×2 k-mesh, 17 steps): 99 s on 16 vCPUs (AMD EPYC)"}, {"method": "PBE", "program": "VASP 6.6.1", "values": {"volume": 34.01, "a": 17.4, "c": 11.234}}, {"method": "PBE", "program": "our DFT code", "caution": "Some of these results are doubtful; see the notes after them.", "values": {"volume": 34.49, "a": 17.492, "c": 11.272}, "vCPU_hours": 0.96, "longest_run": "Our DFT code, PBE relaxation (50 atoms, 2×2×2 k-mesh, 17 steps): 55 s on 16 vCPUs (AMD EPYC)", "notes_on_the_results": {"notes": ["Its relaxation moved far from the starting structure, so its bonding may differ from the real crystal's."]}}, {"method": "PBEsol", "program": "our DFT code", "values": {"volume": 31.11, "a": 16.862, "c": 10.942}, "vCPU_hours": 0.59, "longest_run": "Our DFT code, PBEsol single point with band energies (50 atoms, 3×3×3 k-mesh, bands at 39 k-points): 40 s on 16 vCPUs (AMD EPYC)"}, {"method": "PBEsol", "program": "VASP 6.6.1", "values": {"volume": 31.1, "a": 16.859, "c": 10.942}}, {"method": "revPBE", "program": "our DFT code", "values": {"volume": 37.34, "a": 8.052, "c": 11.518}, "vCPU_hours": 1.3, "longest_run": "Our DFT code, revPBE relaxation (50 atoms, 2×2×2 k-mesh, 17 steps): 3.4 min on 16 vCPUs (Intel Xeon)"}, {"method": "RPBE", "program": "our DFT code", "values": {"volume": 38.0, "a": 8.1, "c": 11.585}, "vCPU_hours": 0.97, "longest_run": "Our DFT code, RPBE relaxation (50 atoms, 2×2×2 k-mesh, 17 steps): 80 s on 16 vCPUs (AMD EPYC)"}], "GGAs with dispersion forces": [{"method": "BEEF-vdW", "program": "VASP 6.6.1", "values": {"volume": 35.17, "a": 17.597, "c": 11.357}}, {"method": "optB86b-vdW", "program": "VASP 6.6.1", "values": {"volume": 31.51, "a": 16.912, "c": 11.015}}, {"method": "optB88-vdW", "program": "VASP 6.6.1", "values": {"volume": 31.85, "a": 16.971, "c": 11.058}}, {"method": "PBE+D3", "program": "our DFT code", "values": {"volume": 32.17, "a": 17.044, "c": 11.073}, "vCPU_hours": 0.67, "longest_run": "Our DFT code, PBE+D3 single point with band energies (50 atoms, 2×2×2 k-mesh, bands at 39 k-points): 54 s on 16 vCPUs (AMD EPYC)"}, {"method": "rev-vdW-DF2", "program": "VASP 6.6.1", "values": {"volume": 31.74, "a": 16.956, "c": 11.041}}, {"method": "revPBE+D3", "program": "our DFT code", "values": {"volume": 33.03, "a": 17.195, "c": 11.171}, "vCPU_hours": 0.74, "longest_run": "Our DFT code, revPBE+D3 single point with band energies (50 atoms, 2×2×2 k-mesh, bands at 34 k-points): 50 s on 16 vCPUs (AMD EPYC)"}, {"method": "rVV10", "program": "VASP 6.6.1", "values": {"volume": 31.84, "a": 16.964, "c": 11.064}}, {"method": "vdW-DF-cx", "program": "VASP 6.6.1", "values": {"volume": 31.38, "a": 16.895, "c": 10.993}}, {"method": "vdW-DF2", "program": "VASP 6.6.1", "values": {"volume": 34.57, "a": 17.445, "c": 11.359}}, {"method": "vdW-DF3-opt2", "program": "VASP 6.6.1", "values": {"volume": 31.29, "a": 16.87, "c": 10.994}}], "meta-GGAs": [{"method": "LAK", "program": "VASP 6.6.1", "values": {"volume": 32.85, "a": 17.144, "c": 11.176}}, {"method": "MS2", "program": "VASP 6.6.1", "values": {"volume": 32.36, "a": 17.088, "c": 11.082}}, {"method": "revTPSS", "program": "VASP 6.6.1", "values": {"volume": 32.82, "a": 17.183, "c": 11.115}}, {"method": "r²SCAN", "program": "our DFT code", "values": {"volume": 32.38, "a": 17.081, "c": 11.098}, "vCPU_hours": 1.1, "longest_run": "Our DFT code, r²SCAN single point with band energies (50 atoms, 2×2×2 k-mesh, bands at 34 k-points): 82 s on 16 vCPUs (AMD EPYC)"}, {"method": "r²SCAN", "program": "VASP 6.6.1", "values": {"volume": 32.35, "a": 17.076, "c": 11.094}}, {"method": "r²SCAN+D3", "program": "our DFT code", "values": {"volume": 31.6, "a": 16.933, "c": 11.019}, "vCPU_hours": 0.87, "longest_run": "Our DFT code, r²SCAN+D3 single point with band energies (50 atoms, 2×2×2 k-mesh, bands at 38 k-points): 58 s on 16 vCPUs (AMD EPYC)"}, {"method": "r²SCAN+D4", "program": "our DFT code", "values": {"volume": 31.85, "a": 16.982, "c": 11.045}, "vCPU_hours": 1.1, "longest_run": "Our DFT code, r²SCAN+D4 single point (50 atoms, 2×2×2 k-mesh, spin-polarised): 94 s on 16 vCPUs (Intel Xeon)"}, {"method": "r²SCAN+rVV10", "program": "our DFT code", "values": {"volume": 31.22, "a": 16.86, "c": 10.983}, "vCPU_hours": 1.0, "longest_run": "Our DFT code, r²SCAN+rVV10 single point with band energies (50 atoms, 3×3×3 k-mesh, bands at 38 k-points): 96 s on 16 vCPUs (AMD EPYC)"}, {"method": "SCAN", "program": "VASP 6.6.1", "values": {"volume": 32.03, "a": 17.017, "c": 11.062}}], "hybrid functionals": [{"method": "B3LYP", "program": "our DFT code", "values": {"volume": 36.1, "a": 7.932, "c": 11.477}, "vCPU_hours": 8.2, "longest_run": "Our DFT code, B3LYP relaxation (50 atoms, 2×2×2 k-mesh, 15 steps): 14 min on 32 vCPUs (AMD EPYC)"}, {"method": "HSE06", "program": "our DFT code", "values": {"volume": 33.42, "a": 17.29, "c": 11.178}, "vCPU_hours": 2.8, "longest_run": "Our DFT code, r²SCAN single point with band energies (50 atoms, 2×2×2 k-mesh, bands at 34 k-points): 2.0 min on 16 vCPUs (AMD EPYC)"}, {"method": "HSE06", "program": "VASP 6.6.1", "values": {"volume": 33.41, "a": 17.292, "c": 11.175}}, {"method": "HSE06+D3", "program": "our DFT code", "values": {"volume": 31.2, "a": 16.86, "c": 10.977}, "vCPU_hours": 3.0, "longest_run": "Our DFT code, HSE06+D3 relaxation (50 atoms, 2×2×2 k-mesh, 7 steps): 3.0 min on 32 vCPUs (AMD EPYC)"}, {"method": "HSEsol", "program": "our DFT code", "values": {"volume": 31.34, "a": 16.9, "c": 10.974}, "vCPU_hours": 31, "longest_run": "Our DFT code, HSEsol relaxation (50 atoms, 2×2×2 k-mesh, 7 steps): 54 min on 32 vCPUs (Intel Xeon)"}, {"method": "PBE0", "program": "our DFT code", "values": {"volume": 33.34, "a": 17.276, "c": 11.169}, "vCPU_hours": 3.3, "longest_run": "Our DFT code, PBE0 relaxation (50 atoms, 2×2×2 k-mesh, 7 steps): 3.2 min on 32 vCPUs (AMD EPYC)"}, {"method": "r²SCAN0", "program": "our DFT code", "values": {"volume": 32.33, "a": 17.075, "c": 11.089}, "vCPU_hours": 3.2, "longest_run": "Our DFT code, r²SCAN0 relaxation (50 atoms, 2×2×2 k-mesh, 8 steps): 3.1 min on 32 vCPUs (AMD EPYC)"}, {"method": "r²SCANh", "program": "our DFT code", "values": {"volume": 32.37, "a": 17.08, "c": 11.096}, "vCPU_hours": 3.3, "longest_run": "Our DFT code, r²SCANh relaxation (50 atoms, 2×2×2 k-mesh, 7 steps): 3.2 min on 32 vCPUs (AMD EPYC)"}]}, "without_a_value": [{"methods": ["r²SCAN in ABINIT"], "why": "It gave no result. Our own script stopped ABINIT's run of band energies, because its log had been silent for 30 minutes. But ABINIT logs only the first k-point of such a run, so it was probably still working. That is listed as an error, though the stop was ours."}, {"methods": ["r²SCAN-L in VASP"], "why": "Our set-up doesn't run it."}, {"methods": ["OFR2 in VASP"], "why": "Our set-up doesn't run it."}], "notes_on_the_results": {"notes_on_several_methods": [{"methods": ["BLYP", "revPBE", "RPBE", "B3LYP"], "note": "Its relaxed structure has 10 atoms in the primitive cell, where the starting one has 50."}]}}